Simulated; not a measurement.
{"formula": "C2H3N", "space_group": "Cmc2_1", "property": "effective masses", "method": {"name": "r²SCAN+rVV10 without spin–orbit coupling or phonons, as the bare bands' conductivity masses, averaged over each edge's carriers at 300 K", "program": "The DFT code and BoltzTraP2 26.3.1", "known_error": "We have no test on crystals of molecules, whose masses depend strongly on the functional, and whose real carriers often hop as small polarons."}, "notes": ["A carrier's mass is the harmonic mean over directions.", "The distance to the next band is the least at one k-point, among the states within 0.1 eV of the edge.", "Coordinates of k are in the reciprocal axes of the conventional cell.", "The remaining notes are on the crystal's structure and ground state.", "In a crystal of molecules, the gap in r²SCAN+rVV10 was typically 35 to 45% narrower than by G₀W₀ in our tests."], "caution": "The crystal's structure or ground state is in some doubt; see the notes after the results.", "values": {"electron_mass_mₑ": 1.3, "electron_masses_by_direction_mₑ": {"along c": 1.0, "along a": 1.0, "along b": 2.5}, "electron_density_of_states_mass_mₑ": 1.3, "effective_density_of_conduction_states_at_300_K_per_cm3": 3.8e+19, "conduction_bottom_at": "Γ", "distance_to_the_next_conduction_band_eV": 0.61, "hole_mass_mₑ": 2.3, "hole_masses_by_direction_mₑ": {"along c": 1.4, "along a": 2.8, "along b": 4.4}, "hole_density_of_states_mass_mₑ": 3.5, "effective_density_of_valence_states_at_300_K_per_cm3": 1.6e+20, "valence_top_at": "zone-boundary point k = (1, 0, 0)", "distance_to_the_next_valence_band_eV": 0.02}, "structure": {"cell": {"a": 5.805, "b": 5.113, "c": 7.587}, "sites": [["C", "4a", 0, 0.0627, 0], ["C", "4a", 0, 0.2761, 0.1241], ["H", "4a", 0, 0.1232, 0.5709], ["H", "8b", 0.1531, 0.0746, 0.9168], ["N", "4a", 0, 0.4468, 0.2239]], "relaxed_in": "r²SCAN+rVV10", "starting_structure": "a measured one from the Crystallography Open Database"}, "ground_state": {"method": "r²SCAN+rVV10", "program": "dft", "energy_above_hull_meV_per_atom": 229, "magnetic_order": "none"}, "notes_on_the_results": {"notes": ["The remaining notes are on the crystal's structure and ground state.", "Its volume ends 13% smaller and its cell's a ends 6% shorter than in the measured structure from which it began. The calculation leaves out thermal and zero-point expansion.", "Another structure of this formula, in space group P2_12_12_1, made of separate C₄H₆N₂ molecules, lies 87 meV per atom below the crystal."]}, "run_times": {"this_property": ["r²SCAN+rVV10 single point with band energies (12 atoms, 96 k-points, bands at 90 k-points): 13 s on 4 vCPUs (AMD EPYC).", "r²SCAN+rVV10 single point with band energies, 4 runs (12 atoms, 96 k-points): from 5 s (bands at 294 k-points) to 7 s (bands at 254 k-points) on 16 vCPUs (AMD EPYC), summing to 24 s.", "BoltzTraP2, band interpolation and Boltzmann transport (12 atoms, 5 bands, 598 irreducible k-points): 10 s on 4 vCPUs (AMD EPYC).", "Together these used 7.9 vCPU-minutes."]}}